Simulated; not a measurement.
{"formula": "YBO2Se", "space_group": "Cmc2_1", "property": "point defect", "of": {"defect": "Si on B's site"}, "method": {"name": "DD-RSH-CAM supercell at one k-point, with the atoms held where r²SCAN left them after a search in PBEsol, and corrected for its size", "program": "VASP 6.6.1, with our DFT code for the band gap and the permittivities, and pydefect 0.10.1 for the correction", "known_error": "Seventeen donors' levels were 0.19 eV from measured ones on average, but the six deeper than 0.1 eV were 0.4 off and the worst 1.7."}, "notes": ["Charges from +1 to −1 were calculated, in a supercell of 50 atoms whose images lie 9.7 Å apart. There, at one mean-value k-point, away from Γ, VASP relaxed twelve defect structures with PBEsol, and then, with r²SCAN, the best at each charge that the defect held. A relaxation stops, often at its first step in the second functional, once it is predicted to gain under 4 meV more in the first or 8 meV in the second, and that gain is counted. One that runs out of steps may have up to 50 meV left. The size correction (after Kumagai and Oba) uses a static permittivity of 6.2 to 11.4 by axis.", "Only the nearest neighbours are listed, so longer bonds may be left out.", "In our tests on nine oxides of Zn, Cd or main-group metals, DD-RSH-CAM's gap was always wider than the measured one, by 0.7 eV on average. So this gap may be too wide, and levels may lie nearer one edge or both than is given.", "The remaining notes are on the crystal's structure and ground state.", "The gap in r²SCAN is typically 20 to 30% too narrow, by our tests."], "caution": "Some of these results are doubtful; see the notes after them.", "values": {"host_band_gap_eV": 4.31, "stable_charges": [1, 0, -1], "transition_levels": [{"charges": "+1/0", "above_valence_band_eV": 2.13, "below_conduction_band_eV": 2.18}, {"charges": "0/-1", "above_valence_band_eV": 2.4, "below_conduction_band_eV": 1.91}]}, "structure": {"cell": {"a": 5.635, "b": 16.49, "c": 4.18}, "sites": [["Y", "4a", 0, 0.1805, 0], ["B", "4a", 0, 0.0403, 0.4118], ["O", "4a", 0, 0.0315, 0.0808], ["O", "4a", 0, 0.116, 0.5155], ["Se", "4a", 0, 0.31, 0.5076]], "relaxed_in": "r²SCAN", "starting_structure": "a calculated one from the Open Quantum Materials Database"}, "ground_state": {"method": "r²SCAN", "program": "our DFT code", "energy_above_hull_meV_per_atom": 0, "magnetic_order": "none"}, "notes_on_the_results": {"notes": ["VASP then ran DD-RSH-CAM on three of the defect's structures and on the perfect cell, with the atoms held. Those are the states that were stable in r²SCAN or might become so, and the hybrid hasn't tested any other charge. The valence-band top is the perfect cell's highest level, moved by r²SCAN's step from its k-point to the true top, and the gap of 4.3 eV is DD-RSH-CAM's by our DFT code. DD-RSH-CAM's share of exact exchange falls from 100% at short range to 25% at long range, which is the inverse of the crystal's electronic permittivity, and is half way between at 0.4 Å.", "As the Fermi level rises through the gap, the defect's charge goes from +1 to 0, then −1. (+1/0) lies 2.13 eV above the valence-band top and 2.18 eV below the conduction-band bottom. (0/−1) lies 2.40 eV above the valence-band top and 1.91 eV below the conduction-band bottom.", "Counting from the valence-band top, the study from r²SCAN's energies, in HSE06's gap of 3.3 eV, has (+1/0) at 1.44 eV; (0/−1) at 1.64 eV. That puts (+1/0) 1.85 eV and (0/−1) 1.65 eV below HSE06's conduction-band bottom.", "At a charge of +1, it has 3 O at 1.60 to 1.65 Å and 1 Se at 2.31 Å, where B had 3 O at 1.32 to 1.39 Å, and lies 1.4 Å off the site, and one O atom has moved 1.6 Å off its site. At a charge of 0, with one unpaired electron and 58% of the atoms' spin on one Si, it has 3 O at 1.61 to 1.67 Å, where B had 3 O at 1.32 to 1.39 Å, and lies 1.2 Å off the site. At a charge of −1, it has 3 O at 1.70 to 1.79 Å, where B had 3 O at 1.32 to 1.39 Å, and lies 1.4 Å off the site.", "At a charge of 0, DD-RSH-CAM leaves a force of 1.0 eV/Å, net of any in the perfect cell, on an atom, so that state might gain up to some tenths of an eV by relaxing."]}, "run_times": {"this_property": ["Our DFT code, r²SCAN DFPT permittivity and Born charges with their ground state (10 atoms, 48 k-points, further k-points of its own for the field's response): 17 s on 16 vCPUs (AMD EPYC).", "Our DFT code, RPA@r²SCAN dielectric matrix at one q-point with its ground state (10 atoms, 6 k-points, 810 empty bands, 150 eV screening cutoff): 30 s on 16 vCPUs (AMD EPYC).", "Our DFT code, DD-RSH-CAM single point (10 atoms, 48 k-points): 9.9 min on 16 vCPUs (AMD EPYC).", "Our DFT code, DD-RSH-CAM's screened stand-in single point with band energies (10 atoms, 48 k-points, bands at 2 k-points): 11 min on 16 vCPUs (AMD EPYC).", "Our DFT code, r²SCAN single point (10 atoms, 48 k-points): 8 s on 4 vCPUs (AMD EPYC).", "Our DFT code, HSE06 single point with band energies (10 atoms, 48 k-points, bands at 2 k-points): 8.1 min on 16 vCPUs (AMD EPYC).", "Our DFT code, r²SCAN single point with band energies (10 atoms, 105 k-points, bands at 4 k-points): 11 s on 4 vCPUs (AMD EPYC).", "Our DFT code, r²SCAN DFPT Γ-point phonons, permittivity and Born charges with their ground state (10 atoms, 48 k-points, further k-points of its own for the field's response): 30 s on 16 vCPUs (AMD EPYC).", "pydefect, finite-size charge corrections, 13 runs: 2 to 4 s each on 4 vCPUs, summing to 34 s.", "Its runs, timed or not, include those on the perfect crystal, and the semilocal search for the defect's structures."]}}